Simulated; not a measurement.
{"material": "Cu₃Au(111) on MgO(110) (rock salt structure)", "family": "metal films on oxides and halides", "design": {"metal": "Cu3Au(111)", "substrate": "MgO(110)"}, "interface": "Cu₃Au(111) on MgO(110) (rock salt structure)", "metal_structure": "L1₂", "model": "A clean film on a clean face, at 0 K. It is strained to a common cell with at least six of its atoms to a layer, and never to a smaller one or a multiple of that, even where the two lattices match, so it usually meets the face at many different sites. The work of adhesion is the work to part them, or twice the metal's surface energy if that is less. The contact angle follows from it by the Young–Dupré equation.", "method": "r²SCAN+rVV10 with PAW at 450 eV, in the DFT code. The learned potential PET-MAD searched for the face's reconstruction and the film's placing, and DFT relaxed the lowest that it found, with the ceramic's lower half held and the film's outer layers rigid. There is no dipole correction. Each material's crystal and surface energy, and an insulator's band edges, were calculated once beforehand, and aren't among this design's timed runs.", "check_against_measurements": {"summary": "The work of adhesion was compared with published wetting, mostly read at second hand (Harding 1970, Ogino 1973, Li 1992, Gladkikh 2015, and others). Nearly all is of liquid drops, whose works were divided by 0.78, the median ratio of the liquids' measured tensions to the calculated surface energies. On 46 pairs, changes were 0.73 J/m² off, against 0.84 for predicting none, but changes of substrate alone were no better than predicting none, and Fe, Co and Ni on silica came out about 1 J/m² too low. So the least change is supported only for a change of metal. A single contact angle, fitted to all pairs, does better, at 0.60. Pairs that reacted in the laboratory were left out, though some are allowed here, such as Ti on MgO. The angle was not scored, and the height and the barrier are unchecked. Three pairs that were found later, on Y₂O₃ and BaTiO₃, were missed by 0.4 to 0.6 J/m², and leave those figures nearly as they are. Only 16 of the listed crystals were compared, so the rest are unchecked, as are films of Sb, Bi and compounds.", "properties": {"work of adhesion": {"bar": "missed, with an error in a change of 0.73 J/m² where at most 0.45 was allowed, and 73% of signs right where 80% were needed", "least_change_taken_as_resolved": "0.8 J/m²"}}, "failed": {"a work of adhesion's change between two substrates": "an error in a change of 0.68 J/m², against a bar of 0.45 and 0.60 for predicting no change"}}, "warnings": ["The film is perfectly ordered, and none of its elements is let gather at a face. Its contact angle is only formal."], "caution": "Some of these results are doubtful; see the notes after them.", "work_of_adhesion_J_per_m2": 1.75, "work_to_part_J_per_m2": 1.75, "work_to_part_before_sides_relax_J_per_m2": 2.21, "work_to_part_by_PET_MAD_J_per_m2": 1.44, "given_back_as_sides_relax_J_per_m2": {"film": 0.4, "ceramic": 0.06}, "contact_angle_degrees": 86, "metal_surface_energy_J_per_m2": 1.63, "ceramic_surface_energy_mean_of_both_faces_J_per_m2": 2.67, "first_layer_above_highest_ceramic_atom_angstrom": 2.19, "first_layer_to_nearest_ceramic_atom": {"Au–O": {"least_angstrom": 2.3, "mean_angstrom": 3.16, "film_atoms": 5, "film_atoms_near_the_least": 1, "near_means_within_angstrom": 0.35}, "Au–Mg": {"least_angstrom": 2.66, "mean_angstrom": 2.77, "film_atoms": 5, "film_atoms_near_the_least": 5, "near_means_within_angstrom": 0.35}, "Cu–O": {"least_angstrom": 1.96, "mean_angstrom": 2.57, "film_atoms": 15, "film_atoms_near_the_least": 9, "near_means_within_angstrom": 0.35}, "Cu–Mg": {"least_angstrom": 2.71, "mean_angstrom": 2.81, "film_atoms": 15, "film_atoms_near_the_least": 15, "near_means_within_angstrom": 0.35}}, "in_the_top_angstrom_of_a_cell_of_the_bare_face": "1 O and 1 Mg", "area_angstrom2": 124.4, "film_principal_strains": [0.0685, -0.026], "angle_as_laid_between_film_shortest_in_plane_bond_and_face_shortest_repeat_degrees": 8.9, "k_mesh": [5, 1, 1], "electron_barrier_with_HSE06_edges_eV": 3.19, "ceramic_HSE06_gap_on_its_mesh_eV": 6.61, "barrier_range_over_the_middle_atoms_eV": 0.28, "barrier_definition": "The bulk's HSE06 conduction edge, lined up on the electrostatic potential at the slab's middle atoms, less the slab's r²SCAN+rVV10 Fermi level. The range is the span of those atoms' line-ups. That span is between single sites of a thin, relaxed slab, and isn't the mean's error. In 173 test designs the innermost atoms alone moved the mean by at most about 0.25 eV.", "bulk_HSE06_and_r2SCAN_edges_seconds_on_16_CPUs": 3, "crystals": ["Cu₃Au is indexed in Pm-3m, with a = 3.716 Å, as DFT relaxed it. It started from the Crystallography Open Database's entry 9013496, which PET-MAD relaxed first."], "structure_relaxed_by_PET_MAD": {"cell_angstrom": [[2.966, 4.195, 0.0], [-20.765, 12.586, 0.0], [0.0, 0.0, 26.993]], "elements": ["O", "O", "O", "O", "O", "O", "O", "O", "O", "O", "Mg", "Mg", "Mg", "Mg", "Mg", "Mg", "Mg", "Mg", "Mg", "Mg", "O", "O", "O", "O", "O", "O", "O", "O", "O", "O", "Mg", "Mg", "Mg", "Mg", "Mg", "Mg", "Mg", "Mg", "Mg", "Mg", "O", "O", "O", "O", "O", "O", "O", "O", "O", "O", "Mg", "Mg", "Mg", "Mg", "Mg", "Mg", "Mg", "Mg", "Mg", "Mg", "O", "O", "O", "O", "O", "O", "O", "O", "O", "O", "Mg", "Mg", "Mg", "Mg", "Mg", "Mg", "Mg", "Mg", "Mg", "Mg", "O", "O", "O", "O", "O", "O", "O", "O", "O", "O", "Mg", "Mg", "Mg", "Mg", "Mg", "Mg", "Mg", "Mg", "Mg", "Mg", "O", "O", "O", "O", "O", "O", "O", "O", "O", "O", "Mg", "Mg", "Mg", "Mg", "Mg", "Mg", "Mg", "Mg", "Mg", "Mg", "Cu", "Cu", "Cu", "Cu", "Cu", "Cu", "Cu", "Cu", "Cu", "Cu", "Cu", "Cu", "Cu", "Cu", "Cu", "Au", "Au", "Au", "Au", "Au", "Cu", "Cu", "Cu", "Cu", "Cu", "Cu", "Cu", "Cu", "Cu", "Cu", "Cu", "Cu", "Cu", "Cu", "Cu", "Au", "Au", "Au", "Au", "Au", "Cu", "Cu", "Cu", "Cu", "Cu", "Cu", "Cu", "Cu", "Cu", "Cu", "Cu", "Cu", "Cu", "Cu", "Cu", "Au", "Au", "Au", "Au", "Au", "Cu", "Cu", "Cu", "Cu", "Cu", "Cu", "Cu", "Cu", "Cu", "Cu", "Cu", "Cu", "Cu", "Cu", "Cu", "Au", "Au", "Au", "Au", "Au"], "positions_angstrom": [[-17.802, 14.686, 5.5], [-14.835, 14.686, 5.5], [-11.869, 10.49, 5.5], [-14.835, 10.49, 5.5], [-8.902, 10.49, 5.5], [-5.936, 6.295, 5.5], [-8.902, 6.295, 5.5], [-2.969, 6.295, 5.5], [-0.003, 2.1, 5.5], [-2.969, 2.1, 5.5], [-17.801, 12.585, 5.569], [-14.835, 12.585, 5.569], [-11.868, 8.39, 5.569], [-11.868, 12.585, 5.569], [-8.902, 8.39, 5.569], [-5.935, 4.195, 5.569], [-5.935, 8.39, 5.569], [-2.969, 4.195, 5.569], [2.964, 4.195, 5.569], [-0.002, 4.195, 5.569], [-16.317, 12.586, 6.916], [-13.351, 12.586, 6.916], [-10.384, 8.391, 6.916], [-13.351, 8.391, 6.916], [-7.418, 8.391, 6.916], [-4.452, 4.196, 6.916], [-4.452, 8.391, 6.916], [-1.485, 4.196, 6.916], [-19.284, 12.586, 6.916], [1.481, 4.196, 6.916], [-16.317, 14.683, 6.87], [-16.317, 10.488, 6.87], [-10.384, 10.488, 6.87], [-13.35, 10.488, 6.87], [-7.417, 10.488, 6.87], [-4.451, 6.293, 6.87], [-7.417, 6.293, 6.87], [-1.484, 6.293, 6.87], [1.482, 2.097, 6.87], [-1.484, 2.097, 6.87], [-17.799, 14.683, 8.44], [-14.832, 14.683, 8.44], [-11.866, 10.488, 8.44], [-14.832, 10.488, 8.44], [-8.899, 10.488, 8.44], [-5.933, 6.293, 8.44], [-8.899, 6.293, 8.44], [-2.966, 6.293, 8.44], [-0.0, 2.098, 8.44], [-2.966, 2.098, 8.44], [-17.799, 12.586, 8.44], [-14.832, 12.586, 8.44], [-11.866, 8.39, 8.44], [-11.866, 12.586, 8.44], [-8.899, 8.39, 8.44], [-5.933, 4.195, 8.44], [-5.933, 8.39, 8.44], [-2.966, 4.195, 8.44], [0.0, 0.0, 8.44], [-0.0, 4.195, 8.44], [-16.32, 12.58, 9.894], [-13.354, 12.575, 9.902], [-10.39, 8.382, 9.903], [-13.355, 8.383, 9.907], [-7.42, 8.386, 9.878], [-4.441, 4.205, 9.901], [-4.447, 8.39, 9.898], [-1.474, 4.21, 9.899], [-19.282, 12.589, 9.893], [1.489, 4.206, 9.898], [-16.316, 14.681, 9.888], [-16.32, 10.477, 9.893], [-10.389, 10.482, 9.897], [-13.352, 10.476, 9.897], [-10.388, 6.282, 9.893], [-4.445, 6.295, 9.887], [-7.417, 6.292, 9.888], [-1.476, 6.306, 9.889], [1.485, 2.105, 9.891], [-1.476, 2.11, 9.894], [-17.8, 14.692, 11.411], [-14.844, 14.671, 11.396], [-11.876, 10.467, 11.416], [-14.851, 10.466, 11.426], [-8.922, 10.474, 11.428], [-5.929, 6.287, 11.412], [-8.907, 6.278, 11.404], [-2.944, 6.321, 11.404], [0.012, 2.121, 11.404], [-2.942, 2.129, 11.421], [-17.806, 12.582, 11.419], [-14.849, 12.566, 11.429], [-11.879, 8.366, 11.457], [-11.881, 12.566, 11.448], [-8.925, 8.369, 11.422], [-5.92, 4.211, 11.447], [-5.93, 8.383, 11.41], [-2.939, 4.224, 11.438], [2.972, 4.211, 11.428], [0.02, 4.222, 11.438], [-16.34, 12.571, 12.787], [-13.382, 12.552, 12.81], [-10.388, 8.337, 12.834], [-13.373, 8.378, 12.837], [-7.427, 8.376, 12.718], [-4.415, 4.251, 12.82], [-4.465, 8.378, 12.819], [-1.45, 4.238, 12.818], [-19.28, 12.596, 12.789], [1.505, 4.224, 12.808], [-16.319, 14.68, 12.801], [-16.351, 10.467, 12.821], [-10.404, 10.462, 12.834], [-13.362, 10.454, 12.825], [-7.424, 10.426, 12.826], [-4.427, 6.313, 12.804], [-7.428, 6.305, 12.812], [-1.454, 6.33, 12.805], [1.489, 2.116, 12.814], [-1.447, 2.144, 12.828], [-1.336, 4.372, 14.885], [-19.279, 12.599, 14.8], [-9.077, 10.427, 15.344], [-6.258, 5.976, 15.257], [-13.599, 12.412, 14.796], [-4.15, 4.523, 14.852], [-19.204, 16.862, 14.818], [-10.412, 12.615, 14.896], [-8.83, 6.145, 15.246], [-16.441, 12.519, 14.795], [-2.853, 2.375, 15.277], [-17.787, 14.766, 15.34], [-10.374, 8.222, 14.854], [-4.747, 8.19, 14.837], [-15.135, 10.387, 15.379], [-5.626, 2.463, 15.178], [-20.675, 14.76, 15.205], [-11.822, 10.455, 15.169], [-7.483, 8.314, 15.063], [-14.958, 14.59, 15.175], [-3.761, 3.585, 17.224], [-19.189, 15.158, 17.327], [-11.215, 9.295, 17.296], [-5.922, 8.594, 17.162], [-16.669, 10.329, 17.361], [-6.3, 4.15, 17.115], [-1.155, 3.097, 17.217], [-13.69, 9.863, 17.23], [-8.627, 8.886, 17.282], [-16.32, 14.832, 17.341], [-1.998, 5.53, 17.281], [-20.525, 12.916, 17.051], [-12.909, 7.449, 17.247], [-7.465, 6.593, 17.305], [-15.161, 12.399, 17.04], [-4.666, 6.132, 17.2], [-2.372, 0.822, 17.182], [-12.524, 12.205, 17.182], [-10.241, 6.881, 17.205], [-17.842, 12.782, 17.122], [-3.312, 6.615, 19.348], [-21.705, 14.166, 19.348], [-13.992, 8.293, 19.348], [-8.652, 7.454, 19.348], [-16.365, 13.327, 19.348], [-3.609, 2.0, 19.348], [-19.035, 13.747, 19.348], [-11.322, 7.873, 19.348], [-5.982, 7.034, 19.348], [-13.695, 12.908, 19.348], [-4.796, 4.517, 19.348], [-20.221, 16.264, 19.348], [-12.508, 10.391, 19.348], [-7.169, 9.552, 19.348], [-17.848, 11.23, 19.348], [-2.126, 4.098, 19.348], [-17.552, 15.844, 19.348], [-9.839, 9.971, 19.348], [-7.466, 4.937, 19.348], [-15.178, 10.81, 19.348], [-0.742, 4.657, 21.493], [-19.134, 12.208, 21.493], [-8.454, 10.53, 21.493], [-6.081, 5.496, 21.493], [-13.794, 11.369, 21.493], [-3.411, 5.077, 21.493], [-18.837, 16.823, 21.493], [-11.124, 10.95, 21.493], [-8.751, 5.916, 21.493], [-16.464, 11.789, 21.493], [-2.225, 2.559, 21.493], [-17.65, 14.306, 21.493], [-9.938, 8.433, 21.493], [-4.598, 7.594, 21.493], [-15.277, 9.272, 21.493], [-4.895, 2.979, 21.493], [-20.32, 14.726, 21.493], [-12.607, 8.852, 21.493], [-7.268, 8.013, 21.493], [-14.981, 13.886, 21.493]]}, "structure_relaxed_by_DFT": {"cell_angstrom": [[2.966, 4.195, 0.0], [-20.765, 12.586, 0.0], [0.0, 0.0, 26.993]], "elements": ["O", "O", "O", "O", "O", "O", "O", "O", "O", "O", "Mg", "Mg", "Mg", "Mg", "Mg", "Mg", "Mg", "Mg", "Mg", "Mg", "O", "O", "O", "O", "O", "O", "O", "O", "O", "O", "Mg", "Mg", "Mg", "Mg", "Mg", "Mg", "Mg", "Mg", "Mg", "Mg", "O", "O", "O", "O", "O", "O", "O", "O", "O", "O", "Mg", "Mg", "Mg", "Mg", "Mg", "Mg", "Mg", "Mg", "Mg", "Mg", "O", "O", "O", "O", "O", "O", "O", "O", "O", "O", "Mg", "Mg", "Mg", "Mg", "Mg", "Mg", "Mg", "Mg", "Mg", "Mg", "O", "O", "O", "O", "O", "O", "O", "O", "O", "O", "Mg", "Mg", "Mg", "Mg", "Mg", "Mg", "Mg", "Mg", "Mg", "Mg", "O", "O", "O", "O", "O", "O", "O", "O", "O", "O", "Mg", "Mg", "Mg", "Mg", "Mg", "Mg", "Mg", "Mg", "Mg", "Mg", "Cu", "Cu", "Cu", "Cu", "Cu", "Cu", "Cu", "Cu", "Cu", "Cu", "Cu", "Cu", "Cu", "Cu", "Cu", "Au", "Au", "Au", "Au", "Au", "Cu", "Cu", "Cu", "Cu", "Cu", "Cu", "Cu", "Cu", "Cu", "Cu", "Cu", "Cu", "Cu", "Cu", "Cu", "Au", "Au", "Au", "Au", "Au", "Cu", "Cu", "Cu", "Cu", "Cu", "Cu", "Cu", "Cu", "Cu", "Cu", "Cu", "Cu", "Cu", "Cu", "Cu", "Au", "Au", "Au", "Au", "Au", "Cu", "Cu", "Cu", "Cu", "Cu", "Cu", "Cu", "Cu", "Cu", "Cu", "Cu", "Cu", "Cu", "Cu", "Cu", "Au", "Au", "Au", "Au", "Au"], "positions_angstrom": [[-17.802, 14.686, 5.5], [-14.835, 14.686, 5.5], [-11.869, 10.49, 5.5], [-14.835, 10.49, 5.5], [-8.902, 10.49, 5.5], [-5.936, 6.295, 5.5], [-8.902, 6.295, 5.5], [-2.969, 6.295, 5.5], [-0.003, 2.1, 5.5], [-2.969, 2.1, 5.5], [-17.801, 12.585, 5.569], [-14.835, 12.585, 5.569], [-11.868, 8.39, 5.569], [-11.868, 12.585, 5.569], [-8.902, 8.39, 5.569], [-5.935, 4.195, 5.569], [-5.935, 8.39, 5.569], [-2.969, 4.195, 5.569], [2.964, 4.195, 5.569], [-0.002, 4.195, 5.569], [-16.317, 12.586, 6.916], [-13.351, 12.586, 6.916], [-10.384, 8.391, 6.916], [-13.351, 8.391, 6.916], [-7.418, 8.391, 6.916], [-4.452, 4.196, 6.916], [-4.452, 8.391, 6.916], [-1.485, 4.196, 6.916], [-19.284, 12.586, 6.916], [1.481, 4.196, 6.916], [-16.317, 14.683, 6.87], [-16.317, 10.488, 6.87], [-10.384, 10.488, 6.87], [-13.35, 10.488, 6.87], [-7.417, 10.488, 6.87], [-4.451, 6.293, 6.87], [-7.417, 6.293, 6.87], [-1.484, 6.293, 6.87], [1.482, 2.097, 6.87], [-1.484, 2.097, 6.87], [-17.799, 14.683, 8.44], [-14.832, 14.683, 8.44], [-11.866, 10.488, 8.44], [-14.832, 10.488, 8.44], [-8.899, 10.488, 8.44], [-5.933, 6.293, 8.44], [-8.899, 6.293, 8.44], [-2.966, 6.293, 8.44], [0.0, 2.098, 8.44], [-2.966, 2.098, 8.44], [-17.799, 12.586, 8.44], [-14.832, 12.586, 8.44], [-11.866, 8.39, 8.44], [-11.866, 12.586, 8.44], [-8.899, 8.39, 8.44], [-5.933, 4.195, 8.44], [-5.933, 8.39, 8.44], [-2.966, 4.195, 8.44], [0.0, 0.0, 8.44], [0.0, 4.195, 8.44], [-16.32, 12.579, 9.897], [-13.354, 12.573, 9.907], [-10.392, 8.381, 9.907], [-13.356, 8.382, 9.912], [-7.421, 8.386, 9.885], [-4.441, 4.206, 9.903], [-4.447, 8.391, 9.9], [-1.475, 4.21, 9.903], [-19.283, 12.589, 9.896], [1.486, 4.206, 9.901], [-16.317, 14.681, 9.878], [-16.32, 10.477, 9.885], [-10.391, 10.482, 9.888], [-13.353, 10.476, 9.889], [-10.389, 6.283, 9.882], [-4.445, 6.297, 9.876], [-7.418, 6.293, 9.877], [-1.477, 6.308, 9.879], [1.483, 2.105, 9.881], [-1.477, 2.111, 9.884], [-17.802, 14.692, 11.405], [-14.844, 14.668, 11.392], [-11.874, 10.466, 11.414], [-14.85, 10.463, 11.425], [-8.924, 10.47, 11.422], [-5.931, 6.29, 11.404], [-8.908, 6.276, 11.4], [-2.943, 6.324, 11.396], [0.009, 2.121, 11.399], [-2.944, 2.131, 11.417], [-17.807, 12.581, 11.402], [-14.85, 12.564, 11.416], [-11.88, 8.366, 11.44], [-11.88, 12.564, 11.438], [-8.925, 8.368, 11.408], [-5.922, 4.214, 11.429], [-5.932, 8.384, 11.398], [-2.939, 4.228, 11.422], [2.97, 4.212, 11.41], [0.015, 4.223, 11.422], [-16.343, 12.569, 12.77], [-13.384, 12.55, 12.8], [-10.389, 8.328, 12.818], [-13.368, 8.381, 12.826], [-7.428, 8.378, 12.711], [-4.416, 4.262, 12.798], [-4.466, 8.378, 12.802], [-1.453, 4.24, 12.805], [-19.281, 12.599, 12.766], [1.502, 4.225, 12.787], [-16.322, 14.677, 12.779], [-16.351, 10.46, 12.803], [-10.403, 10.456, 12.819], [-13.357, 10.451, 12.811], [-7.427, 10.431, 12.802], [-4.425, 6.319, 12.776], [-7.427, 6.296, 12.787], [-1.459, 6.34, 12.787], [1.484, 2.119, 12.794], [-1.451, 2.144, 12.808], [-1.358, 4.349, 14.823], [-19.269, 12.608, 14.726], [-9.078, 10.412, 15.32], [-6.284, 5.948, 15.225], [-13.671, 12.363, 14.748], [-4.164, 4.511, 14.781], [-19.207, 16.838, 14.757], [-10.367, 12.642, 14.833], [-8.826, 6.108, 15.22], [-16.439, 12.503, 14.741], [-2.879, 2.357, 15.256], [-17.782, 14.766, 15.314], [-10.374, 8.212, 14.81], [-4.754, 8.144, 14.798], [-15.19, 10.341, 15.367], [-5.618, 2.445, 15.15], [-20.696, 14.744, 15.176], [-11.784, 10.492, 15.145], [-7.489, 8.289, 15.007], [-14.974, 14.586, 15.135], [-3.742, 3.613, 17.168], [-19.207, 15.128, 17.28], [-11.184, 9.282, 17.23], [-5.906, 8.6, 17.113], [-16.697, 10.331, 17.324], [-6.288, 4.147, 17.08], [-1.162, 3.136, 17.152], [-13.648, 9.865, 17.152], [-8.608, 8.891, 17.234], [-16.306, 14.81, 17.302], [-1.932, 5.554, 17.238], [-20.496, 12.831, 16.951], [-12.906, 7.453, 17.195], [-7.459, 6.619, 17.252], [-15.163, 12.389, 17.001], [-4.646, 6.128, 17.126], [-2.311, 0.812, 17.129], [-12.522, 12.24, 17.115], [-10.232, 6.884, 17.147], [-17.836, 12.772, 17.062], [-3.314, 6.615, 19.279], [-21.706, 14.166, 19.279], [-13.993, 8.293, 19.279], [-8.654, 7.454, 19.279], [-16.366, 13.327, 19.279], [-3.611, 2.0, 19.279], [-19.036, 13.746, 19.279], [-11.324, 7.873, 19.279], [-5.984, 7.034, 19.279], [-13.697, 12.908, 19.279], [-4.797, 4.517, 19.279], [-20.223, 16.264, 19.279], [-12.51, 10.39, 19.279], [-7.17, 9.551, 19.279], [-17.85, 11.229, 19.279], [-2.127, 4.098, 19.279], [-17.553, 15.844, 19.279], [-9.84, 9.971, 19.279], [-7.467, 4.936, 19.279], [-15.18, 10.81, 19.279], [-0.743, 4.657, 21.425], [-19.135, 12.208, 21.425], [-8.456, 10.53, 21.425], [-6.083, 5.496, 21.425], [-13.796, 11.369, 21.425], [-3.413, 5.076, 21.425], [-18.838, 16.823, 21.425], [-11.126, 10.95, 21.425], [-8.752, 5.915, 21.425], [-16.465, 11.789, 21.425], [-2.226, 2.559, 21.425], [-17.652, 14.306, 21.425], [-9.939, 8.432, 21.425], [-4.6, 7.594, 21.425], [-15.279, 9.272, 21.425], [-4.896, 2.979, 21.425], [-20.322, 14.725, 21.425], [-12.609, 8.852, 21.425], [-7.269, 8.013, 21.425], [-14.982, 13.886, 21.425]]}, "notes_on_the_results": {"warnings": ["The first layer's atoms have moved sideways against one another by 0.8 Å in rms, so that layer has turned or rearranged under the rest of the film, and the results are for that structure. In PET-MAD this placing takes 1.44 J/m² to part, against a median of 1.41 for all 16."]}, "run_times": ["search of a film's placings with PET-MAD (200 atoms): 206 s on 16 vCPUs (AMD EPYC).", "r²SCAN+rVV10 relaxation of a slab, 5 runs (80 to 200 atoms): 139 to 1,118 s each on 16 vCPUs (AMD EPYC, Intel Xeon).", "r²SCAN+rVV10 levels of a slab (200 atoms): 221 s on 16 vCPUs (AMD EPYC)."]}